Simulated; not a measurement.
{"formula": "Zr3SnCN", "space_group": "P-3m1", "property": "relaxed structure and formation energy", "method": {"name": "r²SCAN", "program": "dft", "known_error": "On alloys and other crystals with few anions or none in our tests, it missed measured formation enthalpies by 0.05 eV per atom and volumes by 1.5% on average. Its competing phases and elements may have used any of our builds. Put on one zero, their energies agreed within 0.13 meV per atom in nine of ten, but about one magnetic run in fifty ended in another state."}, "notes": ["A learned potential took the relaxation's first steps, and DFT finished it. No distortion of lower symmetry was looked for, except any that an order of spins or orbitals brings, so the crystal may be unstable against one.", "The values with spin–orbit coupling rest on a further run, with no atom moved. All the others leave it out.", "The hull is built from a list of measured and predicted phases of these elements, in the same method. Most of those were relaxed by a learned potential and then loosely by DFT, which in a few left the potential's cell as it was.", "In our tests the cohesive energies of 22 transition metals missed by 0.4 eV per atom on average, and a compound carries its elements' errors in proportion.", "The states at the Fermi level are averaged over about 0.1 eV.", "A label such as Zr1 counts that element's sites, in the structure's order.", "Our list of phases has no other structure of this formula, so none was compared."], "values": {"formation_energy_eV_per_atom": -1.195, "energy_above_hull_meV_per_atom": 43, "cohesive_energy_eV_per_atom": 6.65, "band_gap_eV": 0.0, "states_at_fermi_level_per_eV_per_atom": 0.22, "unenhanced_sommerfeld_coefficient_mJ_per_K2_per_mol_of_atoms": 0.51, "density_g_per_cm3": 7.28, "volume_Å3_per_atom": 15.9, "magnetic_order": "none", "formation_energy_with_spin_orbit_eV_per_atom": -1.195, "band_gap_with_spin_orbit_eV": 0.0, "states_at_fermi_level_with_spin_orbit_per_eV_per_atom": 0.22, "dimensions_of_bonding": 3, "is_polar": false, "nearest_neighbours_Å": {"Zr–C": 2.26, "Zr–N": 2.3, "Zr–Sn": 3.07}, "neighbours": {"Zr1": "6 C at 2.37 Å and 12 Zr (6 at 3.23 and 6 at 3.31 Å) [ZrC₆ octahedron]", "Zr2": "6 N at 2.30 Å and 12 Zr (6 at 3.23 and 6 at 3.31 Å) [ZrN₆ octahedron]", "Zr3": "3 C at 2.26 Å, 3 Sn at 3.10 Å and 9 Zr (3 at 3.23 and 6 at 3.31 Å)", "Zr4": "3 N at 2.32 Å, 3 Sn at 3.07 Å and 9 Zr (3 at 3.23 and 6 at 3.31 Å)", "Sn": "6 Zr (3 at 3.07 and 3 at 3.10 Å) and 6 Sn at 3.31 Å [anticuboctahedron]", "C": "6 Zr (3 at 2.26 and 3 at 2.37 Å) [CZr₆ octahedron]", "N": "6 Zr (3 at 2.30 and 3 at 2.32 Å) [NZr₆ octahedron]"}, "lowest_mixture_of_other_formulas": [{"formula": "Zr2SnC", "space_group": "P6_3/mmc", "share_of_atoms": 0.667, "formation_energy_eV_per_atom": -0.879, "structure_is_from": "the Materials Project"}, {"formula": "ZrN", "space_group": "P6_3/mmc", "share_of_atoms": 0.333, "formation_energy_eV_per_atom": -1.953, "structure_is_from": "our own calculations"}], "energy_above_that_mixture_meV_per_atom": 43}, "structure": {"cell": {"a": 3.31, "c": 20.109}, "sites": [["Zr", "1a", 0, 0, 0], ["Zr", "1b", 0, 0, 0.5], ["Zr", "2d", "1/3", "2/3", 0.1297], ["Zr", "2d", "1/3", "2/3", 0.3706], ["Sn", "2c", 0, 0, 0.251], ["C", "2d", "1/3", "2/3", 0.93], ["N", "2d", "1/3", "2/3", 0.5636]], "relaxed_in": "r²SCAN", "before_relaxation": {"source": "a calculated one from the Open Quantum Materials Database", "space_group": "P-3m1", "cell": {"a": 3.322, "c": 20.136}, "sites": [["Zr", "1a", 0, 0, 0], ["Zr", "1b", 0, 0, 0.5], ["Zr", "2d", "1/3", "2/3", 0.1295], ["Zr", "2d", "1/3", "2/3", 0.3703], ["Sn", "2c", 0, 0, 0.2506], ["C", "2d", "1/3", "2/3", 0.9301], ["N", "2d", "1/3", "2/3", 0.565]]}}, "notes_on_the_results": {"notes": ["Through its 0 to 6 C and 0 to 6 N, each Zr shares edges with 3 to 12 Zr, and corners with 6 to 9 Zr (Zr–C/N–Zr 91 to 179°). That count leaves out Sn.", "The formation energy is relative to ω-Zr (lower in r²SCAN than its usual form), grey Sn, graphite and N₂ molecules.", "The ZrN in the mixture lies 16 meV per atom below a measured form, which is in space group Fm-3m (COD 1538058).", "No lower state came from starting with parallel or opposed spins.", "Its electrons could fill whole bands, but these overlap the next by at least 1.24 eV."]}, "run_times": {"relaxation_and_ground_state": ["The learned potential PET-MAD, first guess at the structure, which DFT may not use (12 atoms): 10 s on 4 vCPUs (AMD EPYC).", "r²SCAN single point, 10 runs (12 atoms): from 9 s (225 k-points, light settings) to 20 s (98 k-points, spin-polarised) on 4 vCPUs (AMD EPYC), summing to 2.4 min.", "r²SCAN single point, 3 runs (24 atoms, spin-polarised, light settings): from 10 s (121 k-points) to 34 s (108 k-points) on 16 vCPUs (AMD EPYC), summing to 68 s.", "r²SCAN relaxation (12 atoms, 242 k-points, 7 steps): 11 s on 16 vCPUs (AMD EPYC).", "r²SCAN single point with band energies (12 atoms, 288 k-points, bands at 172 k-points): 11 s on 16 vCPUs (AMD EPYC).", "r²SCAN single point with density of states (12 atoms, 144 k-points, 1,152-point k-mesh for the density of states): 10 s on 16 vCPUs (AMD EPYC).", "r²SCAN+SOC single point with density of states (12 atoms, 144 k-points, 1,152-point k-mesh for the density of states): 22 s on 16 vCPUs (AMD EPYC).", "Together these used 43 vCPU-minutes."]}}